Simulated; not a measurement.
{"series": "Guests making the same hops into vacancies of amorphous Ni₅₀Ta₅₀, in which only the guest changes", "guest": "Ni", "host": "amorphous Ni₅₀Ta₅₀", "what": "One Ni atom on a site of Ni or Ta, hopping into a vacancy of that site's element beside it. A real glass needn't diffuse by vacancies, which can close up, above all when it's warm.", "method": "Plane-wave PAW DFT in our DFT code, in neutral cells at the host's own lattice, with a Gaussian smearing of 0.1 eV and no vibrational terms. r²SCAN relaxed the atoms to about 0.025 eV/Å, and ran climbing-image elastic bands to 0.06, at the one k-point (¼, ¼, ¼) and without the program's default test that a top has only one unstable direction. Its energies are single points with a search for lower electronic states, on a shifted 2×2×2 mesh, with a smooth cutoff centred on 510 eV, and are extrapolated to no smearing. PBEsol and RPBE have the same structures, scaled to the host's volume in that functional, with no relaxation or search of their own, so a very low barrier can come out negative. They start from r²SCAN's state, or for a foreign guest from V to Ni afresh, with a moment on it.", "search": "The learned potential PET-MAD-S 1.6 tried 96 random vacancies, each with up to three of its nearest like atoms. 76 stayed open at both ends of a hop with a barrier, and each took its easiest such hop. r²SCAN ran 12 of them for the host's own atom, and these are among those that it confirmed. So they aren't a fair sample of all its sites, and probably favour that atom over a guest. A guest starts from that atom's band. The potential also relaxed three bowed paths for it, and r²SCAN ran the lowest that went another way, if that was about as low. Other neighbours' hops, and the vacancy's way back round the guest, weren't tried.", "definitions": "The substitution energy is that of exchanging a host atom for the guest, with both elements as reservoirs. It and the binding count from any lower state to which the host relaxed once its atom was put back (host_settled_by_eV). A vacancy's formation energy is against its own element too. The binding is positive where the guest makes the vacancy cheaper to form. The barrier is the path's top over its start. The activation over the host's own atom is the guest's barrier, less that atom's on the same hop and less the binding. An element's reference is its crystal, relaxed in each functional: face-centred cubic Ni (μB an atom: 0.7 in r²SCAN, 0.6 in PBEsol, 0.7 in RPBE); body-centred cubic Ta. A rate is (kT/h) exp(−barrier/kT), with that prefactor assumed, for a guest that is already at the start. It ignores the hop back, and so is no rate of diffusion. Neighbours lie within 0.45 Å of the sum of the two covalent radii. Charges and volumes are Bader's, and are null where the program warned of unstable basins at or beside the guest, and for Be, whose charges proved erratic. Moments are Hirshfeld's, and in a host that is otherwise no magnet a small one on the cell alone may be an artefact. atoms_near lists those within 3.6 Å of the guest, by their x, y and z from it in Å. band is at the one k-point, and gives each image's distance of the guest from its start in Å, and its energy in eV. Of the other bands, an unfinished one was usually stopped as too high, so its top is no saddle, and one to no well ends under 0.05 eV below its top. band's_warnings are the program's own codes. estimated_change_at_a_relaxed_volume_eV comes from the pressures and the bulk modulus, and isn't included in any value.", "lab_check": "This missed its check. In 14 cases in glasses of metals alone, changes between guests in the main method's mean activation over the host's own atom were set against those in measured activation energies of diffusion (Hahn et al., 1987; Dörner and Mehrer, 1991; Sharma et al., 1994; Faupel et al., 2003). They were off by a mean of 0.28 eV, or 99% of their measured size, and 3 of the 6 over 0.3 eV had the right sign. No barrier, binding, substitution energy or vacancy's energy was checked by itself.", "known_errors": "Sites differ, and one guest's barriers in one host scatter by a median 60% of their mean. A missed path leaves a barrier too high. Twice as many bowed paths from another seed moved 48 barriers by a mean of 0.000 eV (0.0% of their mean size). Going from the one k-point to the mesh moved 1309 barriers of voids and vacancies by a mean of 0.05 eV (5% of their mean size), and a 3×3×3 mesh then moved 16 voids' barriers by a mean of 0.02 eV (1% of their mean size). VASP's r²SCAN, on the same structures, differed from 23 barriers by a mean of 0.005 eV (0.5% of their mean size). The test of a top's order left 13 voids' barriers unchanged, 12 of them in metallic glasses. Three more, in trial cells of nitrides, gave no comparison, as the repeat found a lower start. No larger cell was tried.", "the_host": {"cells": "3 periodic cells with no surface, chosen from four or five for a low energy and no strong Bragg peak, though so small a cell can be partly ordered or demixed. Learned potentials quenched them from the melt (NEP89, under 1 GPa, at about 2 and 8 K/ps). The learned PET-MAD-S 1.6 annealed each briefly and kept whichever of 450 or more local disturbances, swaps of unlike atoms among them, lowered it, and r²SCAN relaxed it to about zero stress. Such a glass can still settle further, and a deposited film can be more porous, less pure or crystalline.", "atoms_in_a_cell": {"Ni": 50, "Ta": 50}, "in_r²SCAN_without_spin": {"density_g_cm3": 13.91, "one_cell's_rough_bulk_modulus_GPa": 230, "states_at_the_Fermi_level_per_eV_and_atom": 0.83, "mean_Bader_charges_e": {"Ni": -0.81, "Ta": 0.81}}}, "over_the_hops": {"on_Ni_sites": {"barrier_eV": {"count": 2, "mean": {"r²SCAN": 1.52, "PBEsol": 1.5, "RPBE": 1.35}, "r²SCAN's_range": [0.93, 2.12], "r²SCAN's_standard_error": 0.6, "methods'_agreement_beyond_0.05_eV": {"on_each_member's_sign": {"agree": 2, "disagree": 0}, "on_each_pair's_order": {"agree": 1, "disagree": 0}}}}, "on_Ta_sites": {"substitution_energy_eV": {"count": 2, "mean": {"r²SCAN": -0.25, "PBEsol": -0.34, "RPBE": -0.31}, "r²SCAN's_range": [-0.43, -0.07], "r²SCAN's_standard_error": 0.18, "methods'_agreement_beyond_0.05_eV": {"on_each_member's_sign": {"agree": 2, "disagree": 0}, "on_each_pair's_order": {"agree": 1, "disagree": 0}}}, "binding_to_the_vacancy_eV": {"count": 2, "mean": {"r²SCAN": -0.54, "PBEsol": -0.54, "RPBE": -0.42}, "r²SCAN's_range": [-0.57, -0.52], "r²SCAN's_standard_error": 0.02, "methods'_agreement_beyond_0.05_eV": {"on_each_member's_sign": {"agree": 2, "disagree": 0}, "on_each_pair's_order": {"agree": 0, "disagree": 0, "too_close_to_tell": 1}}}, "barrier_eV": {"count": 2, "mean": {"r²SCAN": 0.58, "PBEsol": 0.54, "RPBE": 0.52}, "r²SCAN's_range": [0.43, 0.73], "r²SCAN's_standard_error": 0.15, "methods'_agreement_beyond_0.05_eV": {"on_each_member's_sign": {"agree": 2, "disagree": 0}, "on_each_pair's_order": {"agree": 1, "disagree": 0}}}, "activation_over_the_host's_own_atom_eV": {"count": 2, "mean": {"r²SCAN": 0.93, "PBEsol": 0.94, "RPBE": 0.73}, "r²SCAN's_range": [0.75, 1.1], "r²SCAN's_standard_error": 0.18, "methods'_agreement_beyond_0.05_eV": {"on_each_member's_sign": {"agree": 2, "disagree": 0}, "on_each_pair's_order": {"agree": 1, "disagree": 0}}}}}, "hops": [{"hop": 1, "cell": 1, "between_sites_of": "Ni", "barrier_eV": {"r²SCAN": 0.93, "PBEsol": 0.86, "RPBE": 0.83}, "end_over_start_eV": {"r²SCAN": 0.42, "PBEsol": 0.39, "RPBE": 0.38}, "vacancy's_formation_energy_with_no_guest_eV": {"r²SCAN": 1.58, "PBEsol": 1.68, "RPBE": 1.55}, "log10_of_the_hop's_rate_per_s": {"100 °C": {"r²SCAN": 0.4, "PBEsol": 1.3, "RPBE": 1.7, "spread": 1.3}, "400 °C": {"r²SCAN": 6.2, "PBEsol": 6.7, "RPBE": 6.9, "spread": 0.7}}, "in_r²SCAN": {"at_the_start": {"neighbours": {"Ni": {"count": 1, "shortest_Å": 2.5, "mean_Å": 2.5}, "Ta": {"count": 8, "shortest_Å": 2.44, "mean_Å": 2.69}}, "charge_e": -1.08, "volume_Å³": 15.6, "moment_μB": 0.0, "atoms_near": "Ta -0.06 0.72 -2.33; Ta -0.05 -2.41 0.48; Ni -0.49 1.34 2.05; Ta -2.20 -0.42 1.27; Ta 1.84 0.12 1.95; Ta 2.44 0.71 -0.94; Ta 0.95 2.60 0.15; Ta -2.01 1.92 -0.21; Ta 1.40 -1.86 -2.07; Ni 3.03 -1.66 0.18; Ta -0.23 -1.44 3.28"}, "at_the_top": {"neighbours": {"Ta": {"count": 8, "shortest_Å": 2.37, "mean_Å": 2.79}}, "charge_e": -0.91, "volume_Å³": 16.1, "moment_μB": 0.0, "atoms_near": "Ta 0.60 1.28 -1.90; Ta 0.60 -1.97 1.29; Ta -1.58 0.04 1.99; Ta -1.37 2.37 0.40; Ta 2.03 -1.35 -1.49; Ta -2.63 0.06 -1.50; Ta -2.09 -2.34 -0.06; Ta 2.94 1.11 -0.29; Ni 0.44 -3.08 -0.96; Ni 0.12 1.81 2.73; Ta -0.96 -1.90 -2.72; Ta 1.52 3.01 0.79; Ta 2.41 0.54 2.60"}, "moving_most_across_the_top": "the guest", "at_the_end": {"neighbours": {"Ni": {"count": 1, "shortest_Å": 2.58, "mean_Å": 2.58}, "Ta": {"count": 8, "shortest_Å": 2.42, "mean_Å": 2.69}}, "charge_e": -1.15, "volume_Å³": 15.7, "moment_μB": 0.0}, "jump_Å": 1.96, "neighbours_left_behind": 4, "other_atoms_that_moved_over_1_Å": [], "band": [[0.0, 0.0], [0.2, 0.13], [0.6, 0.65], [1.0, 0.95], [1.4, 0.8], [1.6, 0.63], [1.8, 0.49], [2.0, 0.45]], "moved_with_spin": false, "rise_in_the_cell's_pressure_from_start_to_top_GPa": -0.06, "estimated_change_at_a_relaxed_volume_eV": {"barrier": 0.0}}}, {"hop": 2, "cell": 1, "between_sites_of": "Ni", "barrier_eV": {"r²SCAN": 2.12, "PBEsol": 2.13, "RPBE": 1.87}, "end_over_start_eV": {"r²SCAN": 1.04, "PBEsol": 1.17, "RPBE": 0.97}, "vacancy's_formation_energy_with_no_guest_eV": {"r²SCAN": 0.81, "PBEsol": 0.81, "RPBE": 0.8}, "log10_of_the_hop's_rate_per_s": {"100 °C": {"r²SCAN": -15.8, "PBEsol": -15.9, "RPBE": -12.4, "spread": 3.5}, "400 °C": {"r²SCAN": -2.7, "PBEsol": -2.8, "RPBE": -0.9, "spread": 1.9}}, "in_r²SCAN": {"at_the_start": {"neighbours": {"Ni": {"count": 5, "shortest_Å": 2.4, "mean_Å": 2.5}, "Ta": {"count": 7, "shortest_Å": 2.46, "mean_Å": 2.84}}, "charge_e": -0.72, "volume_Å³": 13.4, "moment_μB": 0.0, "atoms_near": "Ni -2.31 -0.53 0.35; Ni 0.92 -1.68 -1.55; Ta -0.98 1.23 1.90; Ni 2.38 0.22 -0.63; Ta 1.31 -1.79 1.09; Ni -1.75 1.56 -0.86; Ta 0.79 0.79 -2.40; Ni -1.58 -0.37 -2.12; Ta 1.88 1.24 1.73; Ta 0.60 2.92 -0.21; Ta -1.29 -2.70 -1.01; Ta -1.39 -2.27 1.97"}, "at_the_top": {"neighbours": {"Ni": {"count": 2, "shortest_Å": 2.52, "mean_Å": 2.6}, "Ta": {"count": 6, "shortest_Å": 2.33, "mean_Å": 2.64}}, "charge_e": -0.81, "volume_Å³": 14.4, "moment_μB": 0.0, "atoms_near": "Ta -1.27 1.95 0.15; Ta 1.48 -1.77 -0.33; Ni -2.17 -0.21 -1.26; Ta -1.43 -2.07 0.46; Ta 1.89 1.75 0.38; Ni 1.85 0.74 -1.80; Ta -0.51 -0.23 2.72; Ni 0.68 -1.10 -2.86; Ni 0.61 -2.46 2.00; Ta 2.32 -0.35 2.23; Ta -3.06 -0.23 1.51; Ni 3.44 -0.36 -0.02; Ni -1.88 1.90 -2.36"}, "moving_most_across_the_top": "the guest", "at_the_end": {"neighbours": {"Ni": {"count": 2, "shortest_Å": 2.75, "mean_Å": 2.75}, "Ta": {"count": 8, "shortest_Å": 2.36, "mean_Å": 2.63}}, "charge_e": -1.2, "volume_Å³": 14.7, "moment_μB": 0.0}, "jump_Å": 2.43, "neighbours_left_behind": 7, "other_atoms_that_moved_over_1_Å": [], "band": [[0.0, 0.0], [0.1, 0.07], [0.5, 0.67], [1.0, 1.5], [1.6, 2.12], [2.0, 1.8], [2.4, 1.35], [2.4, 1.18], [2.4, 1.1]], "moved_with_spin": false, "rise_in_the_cell's_pressure_from_start_to_top_GPa": 0.82, "estimated_change_at_a_relaxed_volume_eV": {"barrier": 0.04}}}, {"hop": 3, "cell": 2, "between_sites_of": "Ta", "barrier_eV": {"r²SCAN": 0.43, "PBEsol": 0.37, "RPBE": 0.37}, "end_over_start_eV": {"r²SCAN": -0.11, "PBEsol": -0.11, "RPBE": -0.07}, "substitution_energy_eV": {"r²SCAN": -0.43, "PBEsol": -0.49, "RPBE": -0.44}, "binding_to_the_vacancy_eV": {"r²SCAN": -0.57, "PBEsol": -0.54, "RPBE": -0.45}, "activation_over_the_host's_own_atom_eV": {"r²SCAN": 0.75, "PBEsol": 0.74, "RPBE": 0.57}, "barrier_of_the_host's_own_atom_eV": {"r²SCAN": 0.25, "PBEsol": 0.17, "RPBE": 0.26}, "vacancy's_formation_energy_with_no_guest_eV": {"r²SCAN": 1.51, "PBEsol": 1.63, "RPBE": 1.46}, "log10_of_the_hop's_rate_per_s": {"100 °C": {"r²SCAN": 7.1, "PBEsol": 7.9, "RPBE": 7.9, "spread": 0.8}, "400 °C": {"r²SCAN": 9.9, "PBEsol": 10.4, "RPBE": 10.4, "spread": 0.5}}, "in_r²SCAN": {"with_no_vacancy": {"distance_from_the_site_Å": 0.3, "neighbours": {"Ni": {"count": 4, "shortest_Å": 2.47, "mean_Å": 2.67}, "Ta": {"count": 7, "shortest_Å": 2.48, "mean_Å": 2.77}}, "charge_e": -0.67, "volume_Å³": 13.8, "moment_μB": 0.0}, "at_the_start": {"neighbours": {"Ni": {"count": 3, "shortest_Å": 2.47, "mean_Å": 2.57}, "Ta": {"count": 6, "shortest_Å": 2.62, "mean_Å": 2.76}}, "charge_e": -0.58, "volume_Å³": 15.0, "moment_μB": 0.0, "atoms_near": "Ni -1.35 -2.05 -0.22; Ni -1.92 0.96 -1.41; Ta -0.33 2.58 -0.33; Ta -1.54 -0.67 2.08; Ni 1.95 1.76 -0.49; Ta 1.13 0.34 2.45; Ta 2.62 -0.61 -0.43; Ta 1.00 -2.30 1.29; Ni -2.44 1.47 0.89; Ta 0.76 -2.09 -2.06; Ni 1.46 2.76 1.72; Ta -1.99 -1.38 -2.65"}, "at_the_top": {"neighbours": {"Ni": {"count": 3, "shortest_Å": 2.5, "mean_Å": 2.6}, "Ta": {"count": 5, "shortest_Å": 2.54, "mean_Å": 2.82}}, "charge_e": -0.39, "volume_Å³": 15.2, "moment_μB": 0.0, "atoms_near": "Ni -2.26 1.06 -0.11; Ta 0.66 -2.24 -0.99; Ni 1.80 1.74 0.71; Ta 2.45 -0.64 0.68; Ta -0.52 2.47 0.95; Ni -1.53 -2.01 0.97; Ta -2.12 -1.35 -1.41; Ni 1.70 -0.18 -2.42; Ni -1.93 0.72 -2.61; Ta 0.75 -2.24 2.37; Ni -1.24 2.77 -1.47; Ni -0.28 -0.93 -3.35; Ni 3.17 1.04 -1.27"}, "moving_most_across_the_top": "the guest", "at_the_end": {"neighbours": {"Ni": {"count": 6, "shortest_Å": 2.48, "mean_Å": 2.62}, "Ta": {"count": 6, "shortest_Å": 2.7, "mean_Å": 2.87}}, "charge_e": -0.36, "volume_Å³": 14.1, "moment_μB": 0.0}, "jump_Å": 2.22, "neighbours_left_behind": 4, "other_atoms_that_moved_over_1_Å": [], "band": [[0.0, 0.0], [0.3, 0.07], [0.7, 0.2], [1.2, 0.36], [1.6, 0.2], [1.9, -0.07], [2.2, -0.19]], "moved_with_spin": true, "rise_in_the_cell's_pressure_from_start_to_top_GPa": -0.13, "estimated_change_at_a_relaxed_volume_eV": {"barrier": -0.01}}}, {"hop": 4, "cell": 3, "between_sites_of": "Ta", "barrier_eV": {"r²SCAN": 0.73, "PBEsol": 0.71, "RPBE": 0.68}, "end_over_start_eV": {"r²SCAN": -0.12, "PBEsol": -0.17, "RPBE": -0.1}, "substitution_energy_eV": {"r²SCAN": -0.07, "PBEsol": -0.2, "RPBE": -0.18}, "binding_to_the_vacancy_eV": {"r²SCAN": -0.52, "PBEsol": -0.53, "RPBE": -0.39}, "activation_over_the_host's_own_atom_eV": {"r²SCAN": 1.1, "PBEsol": 1.14, "RPBE": 0.9}, "barrier_of_the_host's_own_atom_eV": {"r²SCAN": 0.15, "PBEsol": 0.1, "RPBE": 0.17}, "vacancy's_formation_energy_with_no_guest_eV": {"r²SCAN": 2.99, "PBEsol": 3.06, "RPBE": 2.75}, "log10_of_the_hop's_rate_per_s": {"100 °C": {"r²SCAN": 3.0, "PBEsol": 3.3, "RPBE": 3.7, "spread": 0.7}, "400 °C": {"r²SCAN": 7.7, "PBEsol": 7.8, "RPBE": 8.1, "spread": 0.4}}, "in_r²SCAN": {"with_no_vacancy": {"distance_from_the_site_Å": 0.2, "neighbours": {"Ni": {"count": 5, "shortest_Å": 2.39, "mean_Å": 2.59}, "Ta": {"count": 7, "shortest_Å": 2.63, "mean_Å": 2.83}}, "charge_e": -0.52, "volume_Å³": 13.3, "moment_μB": 0.0}, "at_the_start": {"neighbours": {"Ni": {"count": 5, "shortest_Å": 2.41, "mean_Å": 2.61}, "Ta": {"count": 6, "shortest_Å": 2.57, "mean_Å": 2.82}}, "charge_e": -0.45, "volume_Å³": 14.3, "moment_μB": 0.0, "atoms_near": "Ni 1.42 1.46 1.30; Ni -1.27 -0.71 -1.99; Ni 0.22 -2.38 -0.89; Ta -2.53 -0.36 0.28; Ta 1.86 -1.67 0.89; Ta -1.04 1.92 1.54; Ni 0.80 2.55 -0.84; Ni 0.40 0.91 -2.66; Ta -1.62 1.93 -1.42; Ta -0.75 -2.53 1.52; Ta 0.70 -0.10 3.03; Ni -1.99 -0.57 2.58; Ta 0.82 -1.41 -3.13; Ni -2.32 -2.64 -0.66"}, "at_the_top": {"neighbours": {"Ni": {"count": 6, "shortest_Å": 2.47, "mean_Å": 2.6}, "Ta": {"count": 2, "shortest_Å": 2.54, "mean_Å": 2.64}}, "charge_e": -0.12, "volume_Å³": 14.9, "moment_μB": 0.0, "atoms_near": "Ni -0.77 1.08 -2.08; Ni 0.22 1.54 1.92; Ni -0.88 -2.31 -0.15; Ta 0.85 -1.71 1.68; Ni -0.34 2.66 -0.20; Ni -2.32 -0.56 -1.23; Ta -0.27 -1.26 -2.42; Ni 1.51 -2.22 -0.83; Ni 2.18 2.42 0.74; Ta -2.74 2.03 -0.72; Ni 3.18 -1.31 0.82; Ta 2.54 0.49 2.47"}, "moving_most_across_the_top": "the guest", "at_the_end": {"neighbours": {"Ni": {"count": 7, "shortest_Å": 2.53, "mean_Å": 2.68}, "Ta": {"count": 6, "shortest_Å": 2.7, "mean_Å": 2.98}}, "charge_e": -0.24, "volume_Å³": 14.1, "moment_μB": 0.0}, "jump_Å": 2.9, "neighbours_left_behind": 8, "other_atoms_that_moved_over_1_Å": [], "band": [[0.0, 0.0], [0.7, 0.4], [1.3, 0.75], [1.8, 0.59], [2.2, 0.26], [2.7, -0.04], [2.9, -0.1]], "moved_with_spin": true, "rise_in_the_cell's_pressure_from_start_to_top_GPa": -0.04, "estimated_change_at_a_relaxed_volume_eV": {"barrier": 0.0}}}], "run_times": ["r²SCAN relaxations and elastic bands in our DFT code, for a hop into a vacancy, 5 runs (99 atoms): 31 to 108 s each on one H100.", "searches for lower electronic states, and single points in r²SCAN, PBEsol and RPBE, in our DFT code, 6 runs (99 to 100 atoms): 58 to 183 s each on one H200.", "r²SCAN relaxations and elastic bands in our DFT code, for a hop into a vacancy (99 atoms): 27 s on one H200.", "a search for paths on the learned potential PET-MAD-S 1.6, 2 runs (99 atoms): 306 to 320 s each on 4 vCPUs (Intel Xeon).", "searches for lower electronic states, and single points in r²SCAN, PBEsol and RPBE, in our DFT code, 5 runs (99 to 100 atoms): 60 to 151 s each on one H100.", "r²SCAN relaxations in our DFT code, of a guest on the host's site, 2 runs (100 atoms): 932 to 1,716 s each on 8 vCPUs (Intel Xeon).", "r²SCAN relaxation of an element's crystal in our DFT code, 2 runs (1 atoms): 7 to 11 s each on 8 vCPUs (AMD EPYC).", "PBEsol relaxation of an element's crystal in our DFT code, 2 runs (1 atoms): 7 to 8 s each on 8 vCPUs (AMD EPYC).", "RPBE relaxation of an element's crystal in our DFT code, 2 runs (1 atoms): 8 to 9 s each on 8 vCPUs (AMD EPYC)."]}